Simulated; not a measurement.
{"formula": "C8H18Cu3N12O6S2", "space_group": "P-1", "property": "surface energy and band edges", "of": {"face": "(1 0 -1)", "termination": "N, with CuHO at 0.44 Å beneath it as cut"}, "method": {"name": "r²SCAN+rVV10 on a slab, with HSE06 for the band edges that are marked so", "program": "dft", "known_error": "Magnets with a gap are untested, and on ten faces of other crystals ionisation energies were on average 0.8 eV too low in r²SCAN and 0.4 eV off in HSE06, and up to 1.7 and 1.1 too low."}, "notes": ["The slab was started in the crystal's magnetic order, and no other was tried at the face.", "The band edges are the crystal's own, and leave out the face's states in the gap.", "Layers, chains or molecules can stay where the learned potential left them, with forces under the limit, so the outer atoms' moves are unsure.", "The moments are sizes, for each element's outermost atoms, however deep those lie. Each is within a sphere whose radius is about 0.4 of its atom's shortest bond, so a change in that bond at the face changes the value by that alone.", "The cut breaks 2.6 Cu–N (2.01 Å) bonds per nm², for the two new faces together.", "The slab's atoms weren't shaken in DFT, so any distortion that orders the orbitals at the face may have been missed. In our tests with a U on six faces whose ions have a choice of orbitals, shaking lowered two surface energies, by 12 and 23%.", "The slab is bare and stoichiometric. A learned potential (PET-OMat) chose its cut and starting positions, from which r²SCAN+rVV10 relaxed it, with its middle held. A reconstruction may have been missed.", "The remaining notes are on the crystal's structure and ground state.", "r²SCAN makes azides too stable beside N₂. So an azide can seem stable though the real one would release energy by giving off N₂.", "Without a U, the gap in r²SCAN+rVV10 of a compound with moments on an open d shell can be several times too narrow.", "r²SCAN+rVV10 can choose the wrong magnetic order, or give one to a crystal that really has none."], "caution": "The crystal's structure or ground state is in some doubt; see the notes after the results.", "values": {"surface_energy_J_per_m2": 0.21, "ionisation_energy_eV": 6.05, "electron_affinity_eV": 4.95, "ionisation_energy_hse06_eV": 6.89, "electron_affinity_hse06_eV": 3.97, "gap_at_face_eV": 0.96, "filled_surface_states_above_valence_top_eV": 0.13, "tensile_surface_stress_averaged_over_directions_N_per_m": -0.1, "outer_atoms_move_out_from_slab_middle_A": {"N": -0.47}, "moment_within_spheres_of_topmost_atoms_μB": {"Cu": 0.53}, "their_moment_within_spheres_in_the_crystal_μB": {"Cu": 0.6}}, "structure": {"cell": {"a": 8.306, "b": 8.436, "c": 9.187, "alpha": 91.64, "beta": 110.82, "gamma": 115.69}, "sites": [["Cu", "1a", 0, 0, 0], ["Cu", "2i", 0.3158, 0.3146, 0.9367], ["C", "2i", 0.031, 0.63, 0.7549], ["C", "2i", 0.0677, 0.9137, 0.3132], ["C", "2i", 0.2089, 0.959, 0.4841], ["C", "2i", 0.2834, 0.6496, 0.2322], ["O", "2i", 0.1012, 0.2195, 0.7275], ["O", "2i", 0.1118, 0.3312, 0.0418], ["O", "2i", 0.1286, 0.0127, 0.2241], ["N", "2i", 0.2527, 0.0723, 0.9806], ["N", "2i", 0.3362, 0.589, 0.6087], ["N", "2i", 0.3864, 0.5709, 0.7373], ["N", "2i", 0.3786, 0.0493, 0.0796], ["N", "2i", 0.4347, 0.5495, 0.8726], ["N", "2i", 0.4966, 0.0241, 0.1696], ["H", "2i", 0.0123, 0.4359, 0.3665], ["H", "2i", 0.1106, 0.5764, 0.8425], ["H", "2i", 0.117, 0.7756, 0.7733], ["H", "2i", 0.1852, 0.8382, 0.5318], ["H", "2i", 0.1729, 0.6756, 0.1451], ["H", "2i", 0.1867, 0.0476, 0.5553], ["H", "2i", 0.3243, 0.7129, 0.3538], ["H", "2i", 0.3586, 1.0309, 0.4942], ["H", "2i", 0.4132, 0.6954, 0.207], ["S", "2i", 0.1862, 0.4121, 0.2189]], "relaxed_in": "r²SCAN+rVV10", "starting_structure": "a measured one from the Crystallography Open Database", "slab": {"atoms": 147, "thickness_A": 20.5, "surface_cell": {"a": 8.44, "b": 9.96, "gamma": 112.8}}}, "ground_state": {"method": "r²SCAN+rVV10", "program": "dft", "energy_above_hull_meV_per_atom": 371, "magnetic_order": "ferromagnetic", "kind_of_order_is_decided_in_this_method": false}, "notes_on_the_results": {"notes": ["The remaining notes are on the crystal's structure and ground state.", "Its volume ends 7% smaller than in the measured structure from which it began. The calculation leaves out thermal and zero-point expansion.", "The magnetic order is undecided, since the lowest states are too close to rank with confidence."]}, "run_times": {"this_property": ["The learned potential PET-OMat, first guess at the structure, which DFT may not use (49 atoms): 23 s on 4 vCPUs (AMD EPYC).", "The learned potential PET-OMat, screening and relaxations of candidate slabs, 6 runs: from 7 s (at most 96 atoms) to 29 min (at most 200 atoms, 15 faces) on 16 vCPUs, summing to 50 min.", "r²SCAN+rVV10 relaxation in a fixed cell, 6 runs (spin-polarised, cell with vacuum): from 1.9 min (98 atoms, 4 k-points, 10 steps) to 9.6 min (147 atoms, 9 k-points, 12 steps) on 16 vCPUs (Intel Xeon), summing to 21 min.", "r²SCAN+rVV10 single point, 12 runs (spin-polarised): from 12 s (49 atoms, 3×3×3 k-mesh) to 2.4 min (147 atoms, 9 k-points, cell with vacuum) on 16 vCPUs, summing to 16 min.", "r²SCAN+rVV10 single point with band energies, 4 runs (spin-polarised): from 19 s (49 atoms, 18 k-points, bands at 1 k-point) to 6.9 min (147 atoms, 9 k-points, bands at 17 k-points, cell with vacuum) on 16 vCPUs (Intel Xeon), summing to 17 min.", "HSE06 single point with band energies (49 atoms, 18 k-points, bands at 1 k-point, spin-polarised): 56 s on 32 vCPUs (Intel Xeon).", "HSE06 single point, 3 runs (98 atoms, 4 k-points, spin-polarised, cell with vacuum): 4.5 to 5.3 min each on 16 vCPUs (Intel Xeon), summing to 15 min.", "Together these used 32 vCPU-hours.", "These runs were for 3 cuts of its faces together."]}}